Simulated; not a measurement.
{"formula": "Ca4Pd2N", "space_group": "I4/mmm", "property": "optical response and colour of a metal", "method": {"name": "r²SCAN", "program": "dft", "known_error": "In our tests on 21 metals, its reflectance near 633 nm missed the measured one by 4 percentage points in the median, but by 19 to 28 in copper, TiN and AuAl₂, and in an earlier test by 38 in VN."}, "notes": ["The spectrum is that of independent particles, without local fields or spin–orbit coupling. The free electrons' damping isn't calculated, but taken as 0.1 eV. The transitions between bands are smeared by 0.1 eV, and their lifetimes, which would smooth peaks and dips, are left out.", "A reflectance is a flat surface's at normal incidence, and the colour is that of its mirror reflection in daylight. They and ε are means over polarisations. The film is free-standing and has that mean ε, and the sunlight is AM1.5G. The sphere is far smaller than the wavelength, and a value for a range is a mean over photon energy. The dip is the lowest clear local minimum from 390 to 750 nm, and its place is only rough.", "The lowest plasmon is taken as the first energy at which ε₁ rises through zero with an ε₂ under 2, or under 5 if that zero is sharp. The strongest peak of energy loss can lie far higher."], "values": {"unscreened_plasma_energy_of_free_electrons_eV": 2.99, "least_unscreened_plasma_energy_over_polarisations_eV": 2.24, "polarisation_of_plasmon_and_onset": "across c", "lowest_plasmon_eV": 5.82, "interband_onset_eV": null, "reflectance_percent": {"450 nm": 41, "550 nm": 41, "633 nm": 56, "650 nm": 55}, "permittivity_at_633_nm": {"ε1": -2.1, "ε2": 21}, "dip_in_reflectance": {"wavelength_nm": 500, "reflectance_percent": 40}, "interband_ε2": {"0.5 eV": 17, "0.75 eV": 3.4, "1 eV": 3.0, "1.25 eV": 3.7, "1.5 eV": 8.2, "2 eV": 18, "3 eV": 12, "5 eV": 2.4}, "plasmonic_quality_−ε1/ε2_at_633_nm": 0.1, "colour_CIELAB": {"L*": 73, "a*": 10, "b*": 4, "C*": 10}, "sunlight_absorbed_by_an_opaque_piece_percent": 56, "daylight_through_a_10_nm_film_percent": 37, "width_of_hyperbolic_range_eV": 0.0, "absorption_of_a_small_sphere_in_water_um2_per_um3": {"400 to 700 nm": 20, "700 to 1350 nm": 4.6}, "mean_interband_ε2_from_800_to_2500_nm": 5.2}, "structure": {"cell": {"a": 4.715, "c": 14.677}, "sites": [["Ca", "4c", 0, 0.5, 0], ["Ca", "4e", 0, 0, 0.1661], ["Pd", "4e", 0, 0, 0.3631], ["N", "2a", 0, 0, 0]], "relaxed_in": "r²SCAN", "starting_structure": "a calculated one from the Alexandria database"}, "ground_state": {"method": "r²SCAN", "program": "dft", "energy_above_hull_meV_per_atom": 108, "magnetic_order": "none"}, "notes_on_the_results": {"notes": ["The free electrons' plasma energy is 2.99 eV (3.3 across c and 2.2 along c). The plasmon is given for light polarised across c, where the crystal conducts best. That polarisation's ε₁ first rises through zero at 0.89 eV, but with an ε₂ of 4.3 that is too damped to count as a plasmon. With such a loss a zero counts only if its width is under a fifth of its energy, and this one's width is 0.21 eV, which depends on the assumed damping. The lowest zero that is sharp, or has little loss, is the plasmon at 5.82 eV. By axis, the lowest plasmons are: 5.82 eV (a zero at 0.89 eV is too damped) across c and 0.95 eV along c.", "Up to 8 eV, the mean ε₂ of the transitions between bands has local peaks of 23 at 1.8 eV, 7.2 at 4.1 eV, 3.0 at 5.5 eV and 2.9 at 6.3 eV. For light polarised across c, the ε₂ of the transitions between bands is already over 1 at 0.3 eV, the lowest energy that is looked at, so no onset is given. A clear window, in which it stays under 1 just above the plasmon, is looked for only where the plasmon lies under 5 eV.", "Between 0.5 and 5 eV, a small sphere of it in water absorbs with its most prominent peak at 4.34 eV, where its cross-section for each volume is 135 μm² per μm³ and ε is −2.4 + 2.4i for the polarisation that absorbs most. The sphere's plasmon needs ε₁ near −3.5 and a small ε₂.", "From 6.74 eV to 8 eV, the highest that is looked at, ε₁ is negative for one polarisation and positive for another, and that is the widest of several such stretches. But to count as hyperbolic it has to be larger in size than ε₂ in both, and no such range is 0.05 eV wide. Within that stretch it comes nearest at 7.60 eV, where ε is 1.3 + 2.2i across c and −1.1 + 2.1i along c."]}, "run_times": {"this_property": ["r²SCAN single point with independent-particle optics (7 atoms, 400 k-points, 200-point k-mesh for the optics, 119 bands, k·p interpolation between the k-points): 25 s on 4 vCPUs (AMD EPYC)."]}}